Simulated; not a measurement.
{"formula": "DyAgZrS4", "space_group": "Imma", "property": "electric field gradients and quadrupole couplings", "method": {"name": "r²SCAN", "program": "our DFT code", "known_error": "In our tests on 74 crystals, 83 quadrupole couplings of various elements lay typically 10% from the measured ones, and within 25% four times in five, though small ones can be far off."}, "notes": ["The gradients are for atoms at rest. Vzz is the tensor's principal value of largest size. A coupling is the size of eQVzz/h, for the isotope's tabulated quadrupole moment Q (Stone, IAEA, INDC(NDS)-0833, 2021). A site's number counts its element's sites in the structure's order.", "Any hyperfine field from the 4f moments of Dy is left out.", "The remaining notes are on the crystal's structure and ground state.", "Dy is calculated as trivalent, with its 4f electrons held in the core, so their moment and levels are left out. Its PAW file is pslibrary's, regenerated with an added f projector that was set by agreement with VASP.", "r²SCAN puts Cu's and Ag's filled d levels too high, so such a compound's gap is typically 0.6 to 1.1 eV too narrow, and can close."], "caution": "Some of these results are doubtful; see the notes after them.", "structure": {"cell": {"a": 7.618, "b": 7.886, "c": 11.01}, "sites": [["Ag", "4e", 0, 0.25, 0.6281], ["Dy", "4a", 0, 0, 0], ["Zr", "4c", 0.25, 0.25, 0.25], ["S", "8h", 0, 0.0255, 0.2484], ["S", "8i", 0.2426, 0.25, 0.0178]], "relaxed_in": "r²SCAN", "starting_structure": "a calculated one from the Alexandria database"}, "values": {"sites": {"Ag": {"Vzz_1e21_V_per_m2": 0.51, "asymmetry": 0.32}, "Dy": {"Vzz_1e21_V_per_m2": null}, "Zr": {"Vzz_1e21_V_per_m2": -3.59, "asymmetry": 0.17, "isotope": "91Zr", "quadrupole_coupling_size_MHz": 15.3, "highest_NQR_line_MHz": 4.56}, "S1": {"Vzz_1e21_V_per_m2": 2.95, "asymmetry": 0.93, "Vzz_axis": "at 14° to its shortest bond (to Ag)", "isotope": "33S", "quadrupole_coupling_size_MHz": 4.95, "highest_NQR_line_MHz": 2.8}, "S2": {"Vzz_1e21_V_per_m2": 3.11, "asymmetry": 0.27, "Vzz_axis": "at 16° to its shortest bond (to Ag)", "isotope": "33S", "quadrupole_coupling_size_MHz": 5.22, "highest_NQR_line_MHz": 2.64}}}, "ground_state": {"method": "r²SCAN", "program": "our DFT code", "energy_above_hull_meV_per_atom": 0, "magnetic_order_without_4f_moments": "none"}, "notes_on_the_results": {"notes": ["In 10²¹ V/m², Vzz comes out as +5.92 (asymmetry 0.97) at Dy. That isn't given as a value, since the 4f electrons are frozen as a round shell, which leaves out their own gradient.", "By Löwdin's projections, S1's p orbital along the axis of Vzz holds 1.58 electrons, and the two across it 1.60 each on average; S2's p orbital along the axis of Vzz holds 1.59 electrons, and the two across it 1.61 each on average. These counts move charge from anions to cations, so they compare only between sites with like neighbours, and to about 0.03 electron. In our tests an imbalance of under 0.2 electron followed the gradient poorly.", "Where the asymmetry is near 1, Vzz's sign and axis say little."]}, "run_times": {"this_property": ["Our DFT code, r²SCAN single point with electric field gradients (14 atoms, 5×5×5 k-mesh): 23 s on 4 vCPUs (Intel Xeon).", "Our DFT code, r²SCAN single point (14 atoms, 5×5×5 k-mesh): 43 s on 4 vCPUs (Intel Xeon).", "Together these used 4.4 vCPU-minutes."]}}